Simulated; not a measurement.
{"formula": "ZnScGaO4", "space_group": "Imma", "property": "band gap under pressure", "method": {"name": "r²SCAN, from cells of slightly less and more volume with the shape and atoms relaxed, at 0 K", "program": "dft", "known_error": "In our tests of r²SCAN on nine mostly stiff crystals without moments, the gap's dE/d ln V was on average 1.0 eV from the measured one and its dE/dP 7 meV per GPa, though a soft crystal's error per GPa can be many times that."}, "notes": ["The remaining notes are on the crystal's structure and ground state.", "The gap in r²SCAN is typically 20 to 30% too narrow, by our tests."], "values": {"gap_slope_with_pressure_meV_per_GPa": 30.8, "gap_slope_with_log_volume_eV": -5.44, "least_direct_gap_slope_with_log_volume_eV": -5.45, "hydrostatic_bulk_modulus_GPa": 176}, "structure": {"cell": {"a": 5.967, "b": 6.118, "c": 8.51}, "sites": [["Zn", "4e", 0, 0.25, 0.6225], ["Sc", "4a", 0, 0, 0], ["Ga", "4c", 0.25, 0.25, 0.25], ["O", "8h", 0, 0.0276, 0.2472], ["O", "8i", 0.2352, 0.25, 0.0148]], "relaxed_in": "r²SCAN", "starting_structure": "a calculated one from the Alexandria database"}, "ground_state": {"method": "r²SCAN", "program": "dft", "energy_above_hull_meV_per_atom": 54, "band_gap_eV": 3.35, "magnetic_order": "none"}, "notes_on_the_results": {"notes": ["With 2% less and more volume (steps of 0.02 in ln V), and the shape and atoms relaxed, the pressure changes by +3.69 and −3.37 GPa, which is a bulk modulus of 176 GPa. Each 1% of volume changes a by 0.34%, b by 0.32% and c by 0.35%.", "The r²SCAN gap changes by +110 meV when squeezed and by −108 meV when stretched, so dE/d ln V is −5.44 eV and dE/dP is 30.8 meV per GPa.", "The least direct gap changes by +107 meV when squeezed and by −111 meV when stretched, so its dE/d ln V is −5.45 eV and its dE/dP is 30.9 meV per GPa."]}, "run_times": {"this_property": ["r²SCAN relaxation in a fixed cell, 6 runs (14 atoms, 288 k-points): from 8 s to 27 s (both of those: 4 steps) on 16 vCPUs, summing to 95 s.", "r²SCAN single point with band energies, 3 runs (14 atoms, 4×4×4 k-mesh, bands at 57 k-points): 19 to 20 s each on 4 vCPUs (Intel Xeon), summing to 59 s.", "Together these used 29 vCPU-minutes."]}}